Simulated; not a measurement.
{"formula": "Fe5Si3", "space_group": "P6_3/mcm", "property": "dilute substitutional solute", "of": {"solute": "Ag"}, "method": {"name": "r²SCAN supercell, relaxed in a fixed cell and corrected for its strain", "program": "dft", "known_error": "In pure non-magnetic metals, plain r²SCAN missed 22 measured heats of solution by 0.13 eV on average and up to 0.5, 32 changes of volume by 0.6 Å³ and up to 3.8, with transition metals' the worst, and 18 bindings with a vacancy by 0.07 eV and up to 0.2, and all three heats at saturation were 0.3 to 0.7 eV too high; no compound was checked; no magnet was checked in this functional."}, "notes": ["One atom of Ag took the place of one of Fe or Si in an antiferromagnetic supercell of 64 atoms that repeats every 8.2 Å, and the atoms were relaxed in the fixed cell. Each of five unlike sites was calculated.", "An element's sites are numbered in the order in which the structure lists them.", "The remaining notes are on the crystal's structure and ground state.", "r²SCAN puts the magnetic metals Cr, Fe and Co too low in energy beside many of their compounds, so one that has been made can seem unstable, most of all where that element is among its competing phases.", "r²SCAN can give a metal moments that are too large, or that the real one lacks, and can choose the wrong order."], "caution": "The crystal's structure or ground state is in some doubt; see the notes after the results.", "structure": {"cell": {"a": 6.72, "c": 4.671}, "sites": [["Fe", "4d", "1/3", "2/3", 0], ["Fe", "6g", 0.2343, 0, 0.25], ["Si", "6g", 0.6011, 0, 0.25]], "relaxed_in": "r²SCAN", "starting_structure": "a measured one from the Crystallography Open Database"}, "values": {"heat_of_solution_from_its_element_eV": null, "heat_of_solution_at_saturation_eV": null, "change_of_volume_Å3_per_solute_atom": null}, "ground_state": {"method": "r²SCAN", "program": "dft", "energy_above_hull_meV_per_atom": 6, "magnetic_order": "antiferromagnetic"}, "notes_on_the_results": {"notes": ["With the Ag on Fe2, a check fails. The crystal itself has a lower form, into which the defect lets it relax. With the atom put back, the supercell of 64 atoms relaxes to 3 meV per atom under the crystal, or 0.22 eV in all. There Fe has moved furthest, by 0.19 Å, and to within 0.1 Å the space group is Pmn2_1. In a metal, so small a gain may come from the sampling of k-points. So the numbers below are only as calculated, and none counts as a value.", "Its heat of solution on Fe2 is 1.16 eV, counted from fcc Ag (space group Fm-3m). That is for the growth of the host that favours the solute most, with a chemical potential, counted from the element at 0 K, of −0.16 eV for Fe, in equilibrium with solid Fe₃Si from our own calculations and solid FeSi from the Materials Project. The heat would be 1.25 eV on Fe2, 2.66 eV on Si, 2.68 eV on Fe1 and 2.85 eV on Si, in the growth that favours each. None of the compounds of Ag that were calculated would form first in that growth, so the heat at saturation is the same. The higher the heat at saturation, the less dissolves.", "With the Ag on Fe2, relaxing moves the nearest atoms: 5 Si by 0.10 Å outwards on average. The Ag ends 0.15 Å off the site, and as nearest neighbours has 5 Si at 2.41 to 2.71 Å and 6 Fe at 2.73 to 2.84 Å. By the cell's stress and the host's bulk modulus, each atom of Ag would swell the crystal by 4.4 Å³, or 39% of a mean atom's volume. For the fixed cell's strain, 0.01 eV has been taken off its energy there. The solute is set against the supercell relaxed without it, which lies 0.11 eV under the undistorted crystal. The Ag itself has next to no moment. The cell has a net moment of 1.70 μB.", "On Si the Ag would change the volume by +12.0 Å³, and has 9 Fe at 2.47 to 2.81 Å and 2 Si at 2.67 Å. On Fe1 it would change the volume by +8.4 Å³, and has 4 Fe at 2.41 to 2.83 Å and 6 Si at 2.49 Å.", "With the Ag on Si, a check fails. The crystal itself has a lower form, into which the defect lets it relax. With the atom put back, the supercell of 64 atoms relaxes to 3 meV per atom under the crystal, or 0.22 eV in all. There Fe has moved furthest, by 0.19 Å, and to within 0.1 Å the space group is Pmn2_1. In a metal, so small a gain may come from the sampling of k-points. That bears only on a much dearer site's figure.", "No site between the atoms was calculated. Each cell was relaxed again after the Ag had been pushed 0.3 Å off its place, so that no symmetry could hold it. That lowered the cell's energy by 0.02 eV for the lone Ag on Si, and the results above are for that form. That relaxation also gained 0.04 eV for the lone Ag on Fe1 and 0.04 eV for the lone Ag on Si, but a later run or check failed there, so the results above leave that out. A lower form may still have been missed. Zero-point motion and the entropy of vibrations are left out.", "The remaining notes are on the crystal's structure and ground state.", "In its magnetic order, a distortion strains the crystal by up to 1.2% and shifts atoms by up to 0.09 Å, which is averaged out in the structure that is given."]}, "run_times": {"this_property": ["Choice of a supercell: 1 s on 16 vCPUs (AMD EPYC).", "r²SCAN single point, 34 runs (spin-polarised): from 47 s (64 atoms, 24 k-points) to 13 min (64 atoms, 245 k-points) on 16 vCPUs (AMD EPYC), summing to 2.3 h.", "r²SCAN relaxation in a fixed cell, 18 runs (64 atoms, 24 k-points, spin-polarised): from 91 s (6 steps) to 7.2 min (15 steps) on 16 vCPUs (AMD EPYC), summing to 63 min.", "Together these used 54 vCPU-hours.", "Its runs, timed or not, include those on the perfect crystal, but not any shared ones behind its elements' energies and its competing phases."]}}